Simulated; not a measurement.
{"step": "CH3C* → CH3* + C*", "face": "Ir(111)", "about": "Part of a network of reactions for the thermal atomic layer deposition of Ir on itself. The slab was cut from the crystal at rev-vdW-DF2's lattice (a = 3.859 Å), and is 11.1 Å thick, with its lowest 67% of atoms held. In rev-vdW-DF2's tests of this slab with Cl, CO and an adatom, a finer k-mesh than the energies' moved an energy of adsorption by up to 0.02 eV (1.0%), a wider cell (where the site was the same) by 0.05 eV (2.3%), and more held layers by 0.06 eV (2.9%), where the percentages are of those energies' mean size.", "method": "Plane-wave PAW DFT in our DFT code. rev-vdW-DF2 made the structures and vibrations, from starts that learned potentials proposed, and r²SCAN+rVV10, optB88-vdW and RPBE are single points on those structures. optB88-vdW is close kin to rev-vdW-DF2, so their agreement shows little, and RPBE has no dispersion, so it binds large fragments too weakly. A star marks what is adsorbed. Each fragment is alone in its cell on a clean face, where a film that grows is crowded and rough. Energies are electronic, with no zero-point energy unless they say so. The slab is Ir96, with its lowest 64 atoms held, in a cell of 1.03 nm² by 27.5 Å, with a dipole correction. Its k-mesh is 2×2 shifted for structures and 3×3 shifted for energies, which are extrapolated from a Gaussian smearing of 0.2 eV. Each energy had a search for lower electronic states. rev-vdW-DF2's also tested for a magnet, and the other methods have spin only where it found one. Wavenumbers are with the slab held still, so by the reduced mass the stretch of a bond to one of its atoms is too low, by up to about half where that atom is much the lighter. Reactants and products are each at their lowest found, and apart, from runs that aren't among those timed here. Atoms count as bonded within 1.22 times the sum of their covalent radii plus 0.1 Å, and hollows of different stacking aren't told apart.", "search": "The learned potential PET-MAD began 18 scans and 40 guesses with the bonds half made, and refined the lowest, which it also tried at 24 other places. DFT tried 2 of the lowest paths, and a lower one may exist. Moves between sites and conformers are taken to be faster than the step. One calculator jumped between all these structures, which is the likely cause of any warning on its trajectory's energy.", "known_errors": ["Against 15 barriers of small molecules on Ru, Rh, Ir and NiAl, derived from measurements (three are those of functionals that match molecular beams, one of them RPBE), the mean absolute error was 0.41 eV (46% of the mean size) in rev-vdW-DF2, 0.50 (55%) in r²SCAN+rVV10, 0.35 (39%) in optB88-vdW and 0.16 (18%) in RPBE. On average rev-vdW-DF2 put the 7 from the gas 0.56 eV (77%) too low, the 5 splittings on the surface 0.29 eV (31%) too low and the 3 recombinations 0.28 eV (22%) too high. In rev-vdW-DF2, 29 differences between them of over 0.2 eV (0.87 on average) were 58% off, and 86% had the right sign. So rev-vdW-DF2 missed our pass mark (0.2 eV and 25%, with differences under 50% off and 85% right in sign). RPBE met it. Trends between faces are barely tested. No measured case had a halogen, a precursor or a large ligand, or was on Mo or a silicide.", "A random 162 steps were searched again on PET-MAD alone, about three times as hard and from another seed. In rev-vdW-DF2 its top was over 0.1 eV lower (about 14% of a typical barrier) in 24, and that much higher in 11. Only 10 of the lower ones were converged saddles that lead to the products, and those were at most 0.5 eV lower.", "As a test of the program alone, VASP made r²SCAN+rVV10 single points on the same structures for 1099 steps of smaller fragments without spin. Its barriers differed from our DFT code's by a mean 0.004 eV (0.6% of their mean size), and by at most 0.03."], "outcome": "The top is a saddle that was converged on DFT's forces, with a negative curvature along its mode. DFT relaxations from its two sides gave the structures before and after it. Those could stop at 0.05 eV/Å, so either may be a shelf and no true minimum.", "top_above_the_reactants_eV": {"rev-vdW-DF2": 1.8, "r²SCAN+rVV10": 1.77, "optB88-vdW": 1.84, "RPBE": 1.92, "range": "0.15 eV, 8% of their mean size (0.07 eV without RPBE)"}, "reaction_energy_eV": {"rev-vdW-DF2": 0.97, "r²SCAN+rVV10": 0.88, "optB88-vdW": 0.97, "RPBE": 1.07, "range": "0.19 eV, 20% of their mean size (0.09 eV without RPBE)", "signs": "agree"}, "rates": {"about": "By transition-state theory, at kT/h over the highest in free energy of the top and the two sides, with no tunnelling, diffusion or count of equivalent paths. Where two fragments meet, a constant is per site, and is to be multiplied by both coverages. The adsorbate's atoms vibrate harmonically on a rigid slab, with imaginary modes and those under 50 cm⁻¹ raised to that, which understates the entropy of what is loosely bound.", "°C": [200, 300, 400], "forward": {"rev-vdW-DF2_zero_point_change_to_the_top_eV": -0.08, "rev-vdW-DF2_prefactor_over_the_top_at_300_°C_per_s": "1.7e+13", "log10_rate_constant_per_s": {"rev-vdW-DF2": [-5.2, -1.9, 0.4], "r²SCAN+rVV10": [-4.9, -1.7, 0.6], "optB88-vdW": [-5.6, -2.3, 0.1], "RPBE": [-6.5, -3.0, -0.5], "range": [1.6, 1.3, 1.1], "range_without_RPBE": [0.7, 0.6, 0.5]}}, "backward": {"rev-vdW-DF2_zero_point_change_to_the_top_eV": -0.02, "rev-vdW-DF2_prefactor_over_the_top_at_300_°C_per_s": "3.4e+12", "log10_rate_constant_per_s": {"rev-vdW-DF2": [3.9, 5.4, 6.5], "r²SCAN+rVV10": [3.2, 4.8, 6.0], "optB88-vdW": [3.4, 5.0, 6.2], "RPBE": [3.6, 5.2, 6.3], "range": [0.7, 0.6, 0.5], "range_without_RPBE": [0.7, 0.6, 0.5]}}}, "in_rev-vdW-DF2": {"apart": {"CH3C*": "C to 3 Ir", "CH3*": "C to 1 Ir", "C*": "C to 3 Ir"}, "along_the_path": {"before": {"eV_against_the_top_on_the_structures_mesh": -1.73, "parting_C1–C2_Å": 1.5, "bonded": "C to 3 Ir"}, "top": {"eV_against_the_top_on_the_structures_mesh": 0.0, "parting_C1–C2_Å": 2.02, "bonded": "C to 3 Ir; C to 1 Ir"}, "after": {"eV_against_the_top_on_the_structures_mesh": -0.44, "parting_C1–C2_Å": 2.7, "bonded": "C to 3 Ir; C to 1 Ir"}}, "at_the_top": {"bonds_to_the_slab_Å": {"C1–Ir(s)": [1.93, 1.94, 1.97], "C2–Ir(s)": [2.29]}, "own_bonds_Å": {"C2–H3": 1.1, "C2–H4": 1.09, "C2–H5": 1.09}, "bader_charge_e": -0.36, "bader_charges_e": {"C1": -0.41, "C2": -0.14, "H3": 0.07, "H4": 0.06, "H5": 0.06}, "work_function_eV": {"clean": 5.75, "with_it": 5.29}, "d_band_centre_of_the_bonded_atoms_when_clean_eV": -2.13, "largest_move_of_a_slab_atom_Å": 0.16, "wavenumbers_cm-1": "426i 49 139 364 381 534 555 746 837 1159 1368 1378 2912 3034 3104", "structure_Å": "C1 0.00 0.00 1.11; C2 0.00 1.53 2.42; H3 0.01 2.64 2.45; H4 0.91 1.15 2.89; H5 -0.92 1.17 2.89; Ir(s) -1.45 -0.76 0.07; Ir(s) -0.01 1.71 0.14; Ir(s) 1.44 -0.77 0.08"}}, "run_times": ["a search for a fragment's poses with the learned potential PET-MAD (101 atoms): 169 s on 16 vCPUs (AMD EPYC).", "a search for a step's saddles with the learned potential PET-MAD (101 atoms): 801 s on 16 vCPUs (AMD EPYC).", "rev-vdW-DF2 search for a saddle and its ends in our DFT code, with the learned potential PET-MAD choosing the steps (101 atoms): 603 s on 16 vCPUs (AMD EPYC).", "rev-vdW-DF2 relaxation of a slab in our DFT code (96 atoms): 58 s on 16 vCPUs (AMD EPYC).", "rev-vdW-DF2 single point on a slab in our DFT code, with a search for lower electronic states, 3 runs (96 to 101 atoms): 30 to 457 s each on 16 vCPUs (AMD EPYC).", "r²SCAN+rVV10 single point on a slab in our DFT code, with a search for lower electronic states, 2 runs (96 to 101 atoms): 189 to 206 s each on 16 vCPUs (AMD EPYC).", "optB88-vdW single point on a slab in our DFT code, with a search for lower electronic states, 2 runs (96 to 101 atoms): 52 to 65 s each on 16 vCPUs (AMD EPYC).", "RPBE single point on a slab in our DFT code, with a search for lower electronic states, 2 runs (96 to 101 atoms): 39 to 54 s each on 16 vCPUs (AMD EPYC).", "rev-vdW-DF2 force constants of an adsorbate by finite differences in our DFT code (101 atoms): 611 s on 16 vCPUs (AMD EPYC)."]}